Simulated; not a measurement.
{"formula": "LaCu0.5Pt0.5Ge2", "space_group": "Cmcm", "property": "random alloy", "of": {"alloy": "LaCu1-xPtxGe2", "x": 0.5}, "method": {"name": "r²SCAN on a special quasirandom cell of 64 atoms, at 0 K and without the entropy of mixing", "program": "The DFT code, and icet 4.0 for the arrangement", "known_error": "We have no test on such alloys, and in our tests on eight alloys of two metals, the mixing energy missed the measured or fitted one by 17 meV per atom on average, and by 48 in Cu–Au."}, "notes": ["Neither end member was found to have moments, and the cell was calculated without spin.", "The distances are means over each shared site's 5 nearest atoms.", "The formation energy is relative to double hcp La, fcc Cu, fcc Pt and diamond Ge."], "structure": {"cell": {"a": 4.41, "b": 17.213, "c": 4.354}, "sites": [["La", "4c", 0, 0.107, 0.25], [{"Cu": 0.5, "Pt": 0.5}, "4c", 0, 0.3209, 0.25], ["Ge", "4c", 0, 0.4622, 0.25], ["Ge", "4c", 0, 0.7506, 0.25]], "relaxed_in": "r²SCAN", "starting_structure": "one between the relaxed LaCuGe2 and LaPtGe2, both begun in the structure of LaCuGe2, which is a calculated one from the Materials Project"}, "values": {"mixing_energy_meV_per_atom": 4.9, "interaction_parameter_eV_per_shared_site": 0.079, "formation_energy_eV_per_atom": -0.84, "density_g_per_cm3": 8.31, "volume_Å3_per_atom": 20.66, "volume_above_vegards_law_percent": 0.0, "mean_nearest_neighbour_distances_Å": {"Cu–Ge": 2.47, "Pt–Ge": 2.51}}, "ground_state": {"method": "r²SCAN", "program": "dft", "energy_above_hull_meV_per_atom": 5}, "notes_on_the_results": {"notes": ["The mixing energy takes the end members on the cell's own k-points, and would be 4.4 meV per atom with them on their usual meshes. In our tests on small cells of metals, the k-points left errors of up to 4 meV per atom in the mixing energy.", "The structure is the supercell's average, in LaCuGe2's symmetry, and the atoms lie up to 0.11 Å from its sites. A learned potential took the relaxation's first steps, and DFT finished it."]}, "run_times": {"this_property": ["r²SCAN single point, 5 runs (8 atoms): from 13 s (64 k-points, spin-polarised) to 39 s (512 k-points) on 4 vCPUs (AMD EPYC), summing to 1.8 min.", "r²SCAN relaxation, 2 runs (8 atoms, 5 steps): 10 s (280 k-points) and 15 s (512 k-points) on 16 vCPUs (AMD EPYC).", "r²SCAN single point with band energies, 2 runs (8 atoms, 270 k-points): 10 s (bands at 238 k-points) and 23 s (bands at 738 k-points) on 16 vCPUs (AMD EPYC).", "r²SCAN single point with band energies, 2 runs (8 atoms, 270 k-points): 16 s (bands at 37 k-points) and 20 s (bands at 58 k-points) on 4 vCPUs (AMD EPYC).", "The learned potential PET-MAD, first guess at the structure, which DFT may not use (8 atoms): 11 s on 4 vCPUs (AMD EPYC).", "r²SCAN single point, 11 runs (8 atoms): from 10 s (216 k-points, light settings) to 37 s (640 k-points) on 4 vCPUs (AMD EPYC), summing to 3.4 min.", "r²SCAN single point, 5 runs: from 15 s (16 atoms, 108 k-points, spin-polarised, light settings) to 5.3 min (64 atoms, 80 k-points) on 16 vCPUs (AMD EPYC), summing to 6.5 min.", "r²SCAN relaxation, 2 runs: 13 s (8 atoms, 280 k-points, 6 steps) and 4.4 min (64 atoms, 36 k-points, 5 steps) on 16 vCPUs (AMD EPYC).", "r²SCAN single point with band energies (8 atoms, 280 k-points, bands at 238 k-points): 8 s on 16 vCPUs (AMD EPYC).", "The learned potential PET-MAD, relaxations of the shaken end members, with the choice of their supercell (64 atoms): 34 s on 4 vCPUs (AMD EPYC).", "icet and the learned potential PET-MAD, search for a special quasirandom structure, and its relaxation to start DFT from (64 atoms): 36 s on 4 vCPUs (AMD EPYC).", "Together these used 3.7 vCPU-hours.", "Its runs, timed or not, include those on its pure end members."]}}